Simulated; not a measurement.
{"title": "Selective deposition: MoCl₅ [molybdenum pentachloride] on a layer of the inhibitor Si(nPr)(OMe)₃ [trimethoxy(propyl)silane] on bare C54-TiSi₂(001)", "layer": {"each_molecule_binds_by": "Si(nPr)(OMe)₃ → SiC₅H₁₃O₂* + CH₃O*", "molecules_in_the_full_cell": 2, "molecules_per_nm2": 1.3, "note": "The layer is taken as given here, whether or not it would form and last at a process's temperature."}, "notation": "A star marks what is bound to the surface, and an inhibitor's group is written as its formula in square brackets.", "series": [{"series": "Selective deposition: MoCl₅ [molybdenum pentachloride] on a layer of Si(nPr)(OMe)₃ [trimethoxy(propyl)silane] on each surface", "what_changes": "the surface"}, {"series": "Selective deposition: each precursor on a layer of Si(nPr)(OMe)₃ [trimethoxy(propyl)silane] on bare C54-TiSi₂(001)", "what_changes": "the precursor"}, {"series": "Selective deposition: MoCl₅ [molybdenum pentachloride] on a layer of each inhibitor on bare C54-TiSi₂(001)", "what_changes": "the inhibitor"}], "method": {"slab": "The slab was cut from the bulk crystal, with 4 atomic layers. The lowest 2 are held at the bulk's places. Learned potentials proposed the layer's packing. For this record DFT relaxed all but the 48 held atoms of the slab's 148 (Ti₃₂Si₆₆C₁₂H₃₂O₆), in a periodic cell of 12.55 by 12.62 Å at 98° (1.57 nm²) that is 25 Å high. Those atoms and that height are the full layer's.", "dft": "Plane-wave PAW DFT, with a cutoff of 540 eV (around which the plane waves fade out), a 2×2 mesh of k-points shifted from Γ by 0.5 and 0.5 of a step, Gaussian smearing of 0.2 eV and a dipole correction. Each gas is one molecule in a box, at the same cutoff. Structures were converged on r²SCAN+rVV10's own forces, to 0.05 eV/Å, or at worst 0.1, unless a doubt says otherwise, by our optimiser, in which a learned potential only chooses the next point. Each energy is then a single point with a search for lower electronic states, magnetic ones included. The values in optB88-vdW and rev-vdW-DF2 are such single points on r²SCAN+rVV10's structures, and not those methods' own minima or saddles.", "search": "The structures were proposed by the potential PET-MAD (PET-MAD-S 1.6, learned from r²SCAN without spin), with D3(BJ) added. For binding, the whole precursor was dropped on the layer from up to 32 starts, and the lowest were briefly annealed with the layer. A reaction's own start counts as bound too, unless the potential's way in to it has a hump that would hinder it. A lower start behind such a hump is noted, or listed as a reaction if it binds by over 1.8 eV. Each search's energies count from the lowest, in DFT, of a few forms of the layer alone, among them any lower one that it had itself made. These reactions were searched, unless a note says otherwise: the sort that is fastest on the clean face and up to two others, at the roomiest places that the layer leaves, and the likeliest of a few sorts of attack on the inhibitor. For each, the precursor was lowered into the layer from up to 32 starts, held with its bonds half made, and annealed. The lowest structures were climbed to saddles, or scanned along those bonds. Where the top was low, the precursor was also drawn back out by stages, to look for a higher point on its way in. DFT then converged the best path's top and its products, but didn't follow the path between them. A saddle has a negative curvature in DFT along the reacting bonds, and may have soft unstable motions besides. Where none was reached, the top is a structure that springs held, without the springs' energy, which can lie above or below the true saddle. Where the way in has a top too, the values are for the one whose free energy at 500 K is estimated to be higher, and each rate takes whichever is higher by its own method and temperature. A second learned potential also annealed some of the best structures, and its structure is used where DFT found that clearly lower. A lower pose or path, or another reaction altogether, may exist.", "warnings": "The optimiser's points go through the program's interface for dynamics, which can warn of a trajectory's energy whenever the search jumps to an unrelated structure. A real change of electronic state at a given structure shows against its single point, and is then listed as a doubt.", "states": "All of these are r²SCAN+rVV10's, unless a key names another method. An atom's number is its place in the cell, and a bonded neighbour is any atom within about 1.3 times the sum of the covalent radii, which at a saddle can be a mere contact. Energies count from the surface before the step, with any arriving gas far away. Bader's charges are left out where their basins were doubtful, and on a slab with covalent bonds between like atoms, where their signs can mislead. Löwdin's are on another scale, and are too positive by the electrons that their orbitals miss, as their mean shows. Atoms' moments are Hirshfeld's. The dipole is the whole cell's, and is positive where its positive end is on top. The room above a site is the mean distance to the inhibitors' nearest heavy atom from points 1.5, 3 and 4.5 Å above it, each counted up to 6 Å. Positions are those of the precursor and the atoms that hold it, with the vacuum along +z.", "rates": "Rates are by transition-state theory, from each named method's energies on r²SCAN+rVV10's structures, with a value for each temperature. The spread is the range of the methods' logarithms. rev-vdW-DF2 and optB88-vdW are close kin, so their agreement shows little. Gases are ideal, with their translation, rigid rotation, symmetry number and spin. Vibrations from the clean face are r²SCAN+rVV10's harmonic ones for the same sort of state without the inhibitor, so they leave out any entropy that crowding takes. Estimated vibrations come from a rule of ours, which turns a gas's rigid motions into soft vibrations and is fitted to calculated ones, so their prefactors are only typical ones. On 919 calculated states, most of them outside that fit, it misses the free energy's thermal part by 12% on average (about 13-fold in a rate at 280 °C), and by far more with bulky ligands, so it's shifted to match a like calculated state where there is one. Every site is taken to cover 0.2 nm², to match the calculated one, to ignore its neighbours and to trap each molecule that strikes it while it's empty. Desorption follows from that by detailed balance. “At once” marks a constant over kT/h, about 10¹³ s⁻¹, where this theory fails and no spread is given. A reaction's rate is how fast an unreacted site is converted for good, if that were its only reaction. A product can fall back until its by-product leaves, or until a further step uses it up, which is assumed to take a second. Only the time that a site spends unreacted is counted, so a rate can exceed that step's. A reaction with no barrier, whose product lies below the bound molecule, is taken straight from the gas, with no wait as that molecule, so its rate is an upper limit. The rate includes the wait for a molecule, so it can't exceed the collisions, and methods that all reach that limit may still differ on the barrier. Tunnelling, other conformers and a weakly bound molecule's free gliding are left out, so the spread isn't the whole error. These are single steps on an ideal face, and not rates of growth."}, "known_errors": ["This method's transition states missed our check against measurements: r²SCAN+rVV10 put 18 of 19, mostly of small molecules on silicon and metals, lower against the gas than experiments do, and was off by 0.38 eV on average (76% of their mean size, or 3.7 decades in a rate at 250 °C), and rev-vdW-DF2 by 0.30 eV (59%). A second check judged r²SCAN+rVV10's mean errors by pass marks that we fixed beforehand. Its measurements are mostly of small molecules, and its desorptions mostly of weakly bound ones, near 200 K. The 55 free-energy barriers to desorption from metals were 22% off, mostly too high, which passes, but is no better than guessing one value for all (rev-vdW-DF2 was 30% off, mostly too low, and misses). Without Au and Ag r²SCAN+rVV10's error is 32%, which would miss. The 31 on bare oxides and graphite were 18% off, which passes (rev-vdW-DF2 was 29% off, and misses). The 20 prefactors of desorption were 1.5 decades off, mostly too high, which only just passes, but is no better than guessing one value for all. The 16 free-energy barriers to a first reaction on metals were 26% off, mostly too low, which misses (rev-vdW-DF2 was 26% off, mostly too low, and misses). The 14 free-energy barriers to a layer's decomposition on metals were 51% off, mostly too high, which misses, and is no better than guessing one value for all (rev-vdW-DF2 was 50% off, and misses). The worst was four times too high, in a perfect layer that left its fragments no free site, and 3 more layers gave no value. The 10 chances that a precursor reacts at a collision were 4.2 decades off, too high in 8, which misses, and is no better than guessing one value for all (rev-vdW-DF2 was 4.0 decades off, too high in 8, and misses). About half of those references are our estimates from the dose that saturates a face, whereas the calculation is for its best site. The 12 chances that H₂ or CH₄ reacts at a collision with a metal were 1.6 decades off, too high in 12, which passes (rev-vdW-DF2 was 1.0 decades off, too high in 10, and passes). The 43 full layers' densities were 27% off, which misses. On metals the outcome was right for 42 of 43 molecules that react on heating, and 18 of 27 that leave whole, which misses. Another 5 of its slowest cases hadn't ended. No rate was checked for a precursor of Mo, Ru or Hf, on a native oxide, or for any precursor on a layer.", "The layer is one packing in a small periodic cell, on an ideal slab, and a missing molecule repeats in every cell. A real layer has a range of gaps, and boundaries and dirt, and can spread aside to make room. A co-reactant can also change it, as by hydrolysing a silane's remaining ligands. So these numbers don't say whether a real film grows. No barrier in a layer has been checked against a measurement.", "Forty cases on layers were searched again, from another seed and with twice the effort. In r²SCAN+rVV10, 76 bound states moved by 0.06 eV on average (5% of the binding), and three were lower by 0.2 to 0.9 eV. 126 reactions' tops moved by 0.15 eV (13% of their mean distance from the gas's level): 12 were lower by 0.2 to 1.3 eV, and 14 higher by 0.2 to 1.0. So the fastest rate at 250 °C moved over a hundredfold on 17 of 75 faces. Both searches share their potentials and their rules for sites, and can miss the same path.", "Outside the rates, energies are electronic ones, extrapolated to no smearing, with no zero-point, thermal or entropy terms and no spin–orbit coupling. They hold for this slab and coverage, and the slab's size wasn't varied for this case.", "These are calculated steps on ideal slabs, and no forecast of whether or where a film grows, even where the methods agree. A rule that we built on such steps called 22 of 50 published cases of selective deposition rightly (44%), where always saying “no selectivity” gets 25.", "The TiSi₂(001) slab isn't in its lowest form. The values here count from the slab as it was prepared, unless they say otherwise. We didn't test whether a state has taken a lower form."], "on_the_full_layer": {"the_layer_alone": {"room_above_the_roomiest_site_Å": 3.2, "loewdin_charges_e": {"mean of all atoms": 0.06}, "work_function_eV": 2.71, "dipole_e_Å": 1.0}, "binding": {"doubts": ["Some of these results are doubtful; see the notes after them."], "value": {"quantity": "adsorption energy of the whole precursor, which is negative where it binds", "eV": {"r²SCAN+rVV10": -5.31, "optB88-vdW": -5.04, "rev-vdW-DF2": -5.0}, "agreement": "The slab's 3 methods with dispersion agree on the sign, and span 0.31 eV, or 6% of r²SCAN+rVV10's value."}, "held_by": "bonding of its Mo to the face's Si, bonding of its Cl to the face's Ti and bonding of its Cl to the face's Si", "shortest_distances_Å": {"its Cl to the face's Ti": 2.51, "its Mo to the face's Si": 2.53}, "height_of_its_Mo_above_the_undisturbed_layer's_highest_heavy_atom_Å": -1.9, "changes_among_the_surface's_own_bonds": "Si88–O119 formed", "notes": ["In rev-vdW-DF2 the atoms' moments differ much from r²SCAN+rVV10's in the bound precursor."], "notes_on_the_results": {"doubts": ["The search moved inhibitors by up to 1.8 Å across the face, and the energies include that. No barrier to those moves was calculated, so the layer may block more than this shows."]}}, "reactions": [{"sort": "scission of its Mo–Cl bond", "equation": "MoCl₅ → MoCl₄* + Cl*", "outcome": "DFT converged a saddle.", "doubts": ["Some of these results are doubtful; see the notes after them."], "values": [{"quantity": "energy of the saddle, from the layer and the gas apart", "eV": {"r²SCAN+rVV10": -5.3, "optB88-vdW": -4.99, "rev-vdW-DF2": -4.93}, "agreement": "The slab's 3 methods with dispersion agree on the sign, and span 0.37 eV, or 7% of r²SCAN+rVV10's value."}, {"quantity": "barrier, from the bound precursor to the saddle", "eV": {"r²SCAN+rVV10": 0.01, "optB88-vdW": 0.05, "rev-vdW-DF2": 0.06}, "agreement": "The slab's 3 methods with dispersion span 0.05 eV."}, {"quantity": "that top less the same reaction's on the clean face, each from its own reactants apart, in its own cell and at its own best site, which needn't be the same one", "eV": {"r²SCAN+rVV10": 1.96, "optB88-vdW": 1.81, "rev-vdW-DF2": 1.87}, "agreement": "The slab's 3 methods with dispersion agree on the sign, and span 0.15 eV, or 8% of r²SCAN+rVV10's value."}, {"quantity": "reaction energy with all the products on the surface, from the layer and the gas apart", "eV": {"r²SCAN+rVV10": -5.58, "optB88-vdW": -5.33, "rev-vdW-DF2": -5.28}, "agreement": "The slab's 3 methods with dispersion agree on the sign, and span 0.30 eV, or 5% of r²SCAN+rVV10's value."}], "states": [{"state": "the reaction's top", "energy_eV": -5.3, "lengths_Å": {"Mo149–Cl151": 2.76, "Mo149–Si94": 2.57, "Cl151–Ti73": 2.6}, "height_of_its_Mo_above_the_undisturbed_layer's_highest_heavy_atom_Å": -1.9, "other_changes_among_the_surface's_own_bonds": "Si88–O119 formed", "bonded_neighbours_Å": {"Ti73": "Cl151 2.60, 8 Si at 2.61 to 2.96", "Si94": "Si70 2.50, Si85 2.58, Si81 2.73, Si82 2.89, Mo149 2.57, Ti50 2.60, Ti77 2.69, Ti78 2.74, Ti74 2.74", "Mo149": "Cl150 2.43, Cl154 2.45, Cl153 2.46, Cl152 2.53, Cl151 2.76, Si81 2.49, Si94 2.57", "Cl151": "Ti73 2.60, Mo149 2.76"}, "loewdin_charges_e": {"Ti73": 0.71, "Si94": -0.15, "Mo149": 0.68, "Cl151": -0.37, "mean of all atoms": 0.06}, "moments_muB": {"cell": 0.64, "Ti73": 0.01, "Si94": -0.02, "Mo149": 0.81, "Cl151": 0.02}, "work_function_eV": 3.72, "dipole_e_Å": 0.13}, {"state": "the products on the surface", "energy_eV": -5.58, "lengths_Å": {"Mo149–Cl151": 3.82, "Mo149–Si94": 2.46, "Cl151–Ti73": 2.3}, "height_of_its_Mo_above_the_undisturbed_layer's_highest_heavy_atom_Å": -2.0, "other_changes_among_the_surface's_own_bonds": "Si88–O119 formed", "bonded_neighbours_Å": {"Ti73": "Cl151 2.30, 8 Si at 2.60 to 2.92", "Si94": "Mo149 2.46, Si70 2.47, Si85 2.56, Si81 2.78, Ti50 2.56, Ti77 2.67, Ti78 2.71, Ti74 2.84", "Mo149": "Cl150 2.40, Cl153 2.46, Cl154 2.50, Cl152 2.50, Si81 2.42, Si94 2.46", "Cl151": "Ti73 2.30"}, "loewdin_charges_e": {"Ti73": 0.65, "Si94": -0.14, "Mo149": 0.56, "Cl151": -0.36, "mean of all atoms": 0.06}, "work_function_eV": 3.68, "dipole_e_Å": 0.16}], "notes_on_the_results": {"doubts": ["Its saddle wasn't followed down to the reactants and the products.", "The search moved inhibitors by up to 2.6 Å across the face, and the energies include that. No barrier to those moves was calculated, so the layer may block more than this shows.", "Bonds that the equation doesn't show have changed in the reaction's top (Ti74–O119 parted), and its energy includes that."]}}, {"sort": "the reaction of a pose as DFT relaxed it", "equation": "MoCl₅ → its products* (Mo–Cl parted)", "outcome": "A pose that the learned potential had reached from the gas, with springs keeping the precursor whole, reacted as DFT relaxed it. No barrier before that pose was searched for.", "values": [{"quantity": "reaction energy with all the products on the surface, from the layer and the gas apart", "eV": {"r²SCAN+rVV10": -5.53, "optB88-vdW": -5.15, "rev-vdW-DF2": -5.09}, "agreement": "The slab's 3 methods with dispersion agree on the sign, and span 0.44 eV, or 8% of r²SCAN+rVV10's value."}], "states": [{"state": "the products on the surface", "energy_eV": -5.53, "height_of_its_Mo_above_the_undisturbed_layer's_highest_heavy_atom_Å": -1.9, "bonded_neighbours_Å": {"Mo149": "O119 2.08, Cl154 2.45, Cl153 2.47, Cl152 2.47, Cl151 2.54, Si94 2.49, Si81 2.54"}, "loewdin_charges_e": {"Mo149": 0.75, "mean of all atoms": 0.06}, "moments_muB": {"cell": 0.92, "Mo149": 0.88}, "work_function_eV": 3.75, "dipole_e_Å": 0.1}], "positions_Å": {"the products on the surface": "Ti77 4.98 3.81 12.56; Ti78 8.50 0.83 12.61; Si81 3.13 1.68 12.45; Si93 2.26 4.63 12.55; Si94 5.79 1.32 12.30; O119 4.00 -0.77 14.43; Mo149 4.59 1.23 14.48; Cl150 2.53 4.50 14.79; Cl151 6.90 0.19 14.59; Cl152 5.58 3.46 14.85; Cl153 2.20 1.49 15.05; Cl154 4.84 1.01 16.90"}}], "not_searched": ["No further reaction was searched, since in the learned potential the precursor reacts freely with the face itself."], "note_on_the_rates": "The bound precursor hardly leaves at these temperatures, so its metal is taken up however slowly it then reacts.", "rates": {"celsius": [250, 400, 550], "gas_pressure_Pa": 10, "log10_collisions_with_a_site_per_second": [4.1, 4.1, 4.0], "the_whole_molecule": {"vibrations": "estimated", "entropy_of_adsorption_J_per_mol_K_at_400_C_and_1_bar": -220, "desorption": {"log10_prefactor_per_second_at_400_C": 19.4, "arrhenius_activation_energy_eV_at_400_C": {"r²SCAN+rVV10": 5.22, "rev-vdW-DF2": 4.91, "optB88-vdW": 4.96}, "log10_rate_constant_per_second": {"r²SCAN+rVV10": [-30.9, -19.7, -12.6], "rev-vdW-DF2": [-27.9, -17.4, -10.7], "optB88-vdW": [-28.4, -17.7, -11.0], "spread": [3.0, 2.3, 1.9]}}, "log10_share_of_sites_taken_if_it_did_not_react": {"r²SCAN+rVV10": [0.0, 0.0, 0.0], "rev-vdW-DF2": [0.0, 0.0, 0.0], "optB88-vdW": [0.0, 0.0, 0.0], "spread": [0.0, 0.0, 0.0]}}, "reactions": [{"equation": "MoCl₅ → MoCl₄* + Cl*", "note": "By r²SCAN+rVV10 at 400 °C its product mostly falls back, so its rate rests on the assumed further step, and would be higher if that is quicker.", "vibrations": "from the clean face and estimated", "over_its_transition_state_from_the_bound_molecule": {"log10_prefactor_per_second_at_400_C": 13.2, "log10_rate_constant_per_second": {"r²SCAN+rVV10": [12.6, 12.7, 12.8], "rev-vdW-DF2": [12.0, 12.3, 12.5], "optB88-vdW": [12.2, 12.4, 12.5], "spread": [0.6, 0.4, 0.3]}}, "log10_rate_per_site_per_second_if_it_were_the_only_reaction": {"r²SCAN+rVV10": [3.8, 3.5, 3.2], "rev-vdW-DF2": [3.8, 3.5, 3.2], "optB88-vdW": [3.9, 3.5, 3.3], "spread": [0.1, 0.0, 0.1]}}, {"equation": "MoCl₅ → its products* (Mo–Cl parted)", "note": "No barrier was found on the path to its product, so its rate is an upper limit.", "vibrations": "estimated", "log10_chance_that_a_colliding_molecule_reacts_before_it_leaves": {"r²SCAN+rVV10": [0.0, 0.0, 0.0], "rev-vdW-DF2": [0.0, 0.0, 0.0], "optB88-vdW": [0.0, 0.0, 0.0], "spread": [0.0, 0.0, 0.0]}, "log10_rate_per_site_per_second_if_it_were_the_only_reaction": {"r²SCAN+rVV10": [4.1, 4.1, 4.0], "rev-vdW-DF2": [4.1, 4.1, 4.0], "optB88-vdW": [4.1, 4.1, 4.0], "spread": [0.0, 0.0, 0.0]}}]}}, "on_the_layer_with_one_molecule_missing": {"the_layer_alone": {"room_above_the_roomiest_site_Å": 5.7, "work_function_eV": 2.89, "dipole_e_Å": 0.86}, "binding": {"value": {"quantity": "adsorption energy of the whole precursor, which is negative where it binds", "eV": {"r²SCAN+rVV10": -8.01, "optB88-vdW": -7.58, "rev-vdW-DF2": -7.5}, "agreement": "The slab's 3 methods with dispersion agree on the sign, and span 0.51 eV, or 6% of r²SCAN+rVV10's value."}, "held_by": "bonding of its Mo to the face's Si, bonding of its Cl to the face's Ti and bonding of its Cl to the face's Si", "shortest_distances_Å": {"its Cl to the face's Ti": 2.35, "its Mo to the face's Si": 2.51}, "height_of_its_Mo_above_the_undisturbed_layer's_highest_heavy_atom_Å": -1.7, "bader_charge_of_the_bound_molecule_e": -2.0}, "reactions": [{"sort": "scission of its Mo–Cl bond", "equation": "MoCl₅ → MoCl₄* + Cl*"}], "not_searched": ["No further reaction was searched, since in the learned potential the precursor reacts freely with the face itself."], "note_on_the_rates": "The bound precursor hardly leaves at these temperatures, so its metal is taken up however slowly it then reacts.", "rates": {"celsius": [250, 400, 550], "gas_pressure_Pa": 10, "log10_collisions_with_a_site_per_second": [4.1, 4.1, 4.0], "the_whole_molecule": {"vibrations": "estimated", "entropy_of_adsorption_J_per_mol_K_at_400_C_and_1_bar": -220, "desorption": {"log10_prefactor_per_second_at_400_C": 19.4, "arrhenius_activation_energy_eV_at_400_C": {"r²SCAN+rVV10": 7.92, "rev-vdW-DF2": 7.41, "optB88-vdW": 7.49}, "log10_rate_constant_per_second": {"r²SCAN+rVV10": [-57.0, -39.9, -29.1], "rev-vdW-DF2": [-52.1, -36.1, -26.0], "optB88-vdW": [-52.9, -36.7, -26.5], "spread": [4.9, 3.8, 3.1]}}, "log10_share_of_sites_taken_if_it_did_not_react": {"r²SCAN+rVV10": [0.0, 0.0, 0.0], "rev-vdW-DF2": [0.0, 0.0, 0.0], "optB88-vdW": [0.0, 0.0, 0.0], "spread": [0.0, 0.0, 0.0]}}, "reactions": [{"equation": "MoCl₅ → MoCl₄* + Cl*"}]}}, "notes_on_the_results": {"doubts": ["This four-layer slab takes a slight (2×1) distortion, which is calculated and not a measured one."]}, "run_times": ["annealing of the layer with the learned potential PET-MAD and D3(BJ), 2 runs (122 to 148 atoms): 403 to 421 s each on 16 vCPUs (AMD EPYC).", "search for the precursor's poses on the layer with the learned potential PET-MAD and D3(BJ), 2 runs (128 to 154 atoms): 957 to 961 s each on 16 vCPUs (AMD EPYC).", "search for the precursor's reaction in the layer with the learned potential PET-MAD and D3(BJ), 2 runs (128 to 154 atoms): 1,617 to 1,633 s each on 16 vCPUs (AMD EPYC, Intel Xeon).", "r²SCAN+rVV10 relaxation of a molecule in the DFT code, with the learned potential PET-MAD choosing the steps (6 atoms): 104 s on 8 vCPUs (AMD EPYC).", "r²SCAN+rVV10 single point of a molecule in the DFT code, with a search for lower electronic states (6 atoms): 59 s on 8 vCPUs (AMD EPYC).", "r²SCAN+rVV10 relaxation, with the learned potential PET-MAD choosing the steps, 11 runs (122 to 154 atoms): 62 to 4,000 s each on 16 vCPUs (AMD EPYC, Intel Xeon).", "anneals by molecular dynamics, and relaxations with a learned potential, and not DFT, 4 runs (128 to 154 atoms): 109 to 255 s each on one shared H100.", "r²SCAN+rVV10 single point, with a search for lower electronic states, 9 runs (122 to 154 atoms): 431 to 1,519 s each on 16 vCPUs (AMD EPYC, Intel Xeon).", "r²SCAN+rVV10 search for a saddle in the DFT code, with the learned potential PET-MAD choosing the steps, 4 runs (128 to 154 atoms): 2,104 to 8,722 s each on 16 vCPUs (AMD EPYC, Intel Xeon).", "rev-vdW-DF2 single point, with a search for lower electronic states, 9 runs (122 to 154 atoms): 236 to 954 s each on 16 vCPUs (AMD EPYC, Intel Xeon).", "optB88-vdW single point, with a search for lower electronic states, 9 runs (122 to 154 atoms): 222 to 852 s each on 16 vCPUs (AMD EPYC, Intel Xeon).", "rev-vdW-DF2 single point of a molecule in the DFT code, with a search for lower electronic states (6 atoms): 35 s on 8 vCPUs (AMD EPYC).", "optB88-vdW single point of a molecule in the DFT code, with a search for lower electronic states (6 atoms): 36 s on 8 vCPUs (AMD EPYC)."]}